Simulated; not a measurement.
{"formula": "Na8AuHg2", "space_group": "C2/m", "property": "plasma frequency and Fermi velocity", "method": {"name": "r²SCAN", "program": "The DFT code and BoltzTraP2 26.3.1", "known_error": "In our tests on 28 metals, its plasma frequencies missed the measured ones by 13% in the median and were mostly too high, most of all in the magnets Fe and FeSn, at 1.7 and 2.6 times the measured."}, "notes": ["BoltzTraP2 interpolated the bands from 1497 irreducible k-points. The sums over the Fermi surface are at 300 K, without spin–orbit coupling. The plasma frequency is Drude's, unscreened. All electrons are taken to have one mean free path λ, which isn't calculated. Correlations that make electrons heavier are left out."], "structure": {"cell": {"a": 17.948, "b": 5.152, "c": 7.124, "beta": 110.32}, "sites": [["Na", "4i", 0.0975, 0, 0.4328], ["Na", "4i", 0.1575, 0, 0.9489], ["Na", "4i", 0.2982, 0, 0.718], ["Na", "4i", 0.4803, 0, 0.2146], ["Au", "2a", 0, 0, 0], ["Hg", "4i", 0.3207, 0, 0.3046]], "relaxed_in": "r²SCAN", "starting_structure": "a calculated one from the Alexandria database"}, "values": {"plasma_frequency_eV": 4.16, "rms_fermi_velocity_1e5_m_per_s": 7.17, "resistivity_times_mean_free_path_1e-16_ohm_m2": 21.2, "lowest_plasma_frequency_eV": 3.93, "highest_plasma_frequency_eV": 4.38, "resistivity_times_mean_free_path_along_best_axis_1e-16_ohm_m2": 19.1, "resistivity_times_mean_free_path_along_worst_axis_1e-16_ohm_m2": 23.4}, "ground_state": {"method": "r²SCAN", "program": "dft", "energy_above_hull_meV_per_atom": 11, "magnetic_order": "none"}, "notes_on_the_results": {"notes": ["The plasma frequency is 4.38 eV along b, 4.15 at 16° from [10−1] and 3.93 at 32° from [101], with a root mean square of 4.16. On their own k-mesh, these sums have 0.36 states per eV and atom at the Fermi level.", "The resistivity times λ is 19.1 × 10⁻¹⁶ Ω m² along b, 21.6 at 23° from [10−1] and 23.4 at 26° from [101], with a harmonic mean of 21.2."]}, "run_times": {"this_property": ["r²SCAN single point with band energies, 7 runs (11 atoms, 160 k-points): from 10 s (bands at 524 k-points) to 46 s (bands at 320 k-points) on 16 vCPUs, summing to 3.1 min.", "BoltzTraP2, band interpolation and Boltzmann transport, 4 runs (11 atoms): from 5 s (5 bands, 70 irreducible k-points) to 16 s (6 bands, 1,497 irreducible k-points) on 4 vCPUs (AMD EPYC), summing to 34 s.", "Together these used 52 vCPU-minutes."]}}